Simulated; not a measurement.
{"formula": "Zr2RhGa2", "space_group": "C2/m", "property": "plasma frequency and Fermi velocity", "method": {"name": "r²SCAN", "program": "The DFT code and BoltzTraP2 26.3.1", "known_error": "In our tests on 28 metals, its plasma frequencies missed the measured ones by 13% in the median and were mostly too high, most of all in the magnets Fe and FeSn, at 1.7 and 2.6 times the measured."}, "notes": ["BoltzTraP2 interpolated the bands from 2466 irreducible k-points. The sums over the Fermi surface are at 300 K, without spin–orbit coupling. The plasma frequency is Drude's, unscreened. All electrons are taken to have one mean free path λ, which isn't calculated. Correlations that make electrons heavier are left out."], "structure": {"cell": {"a": 10.397, "b": 3.961, "c": 9.812, "beta": 116.79}, "sites": [["Zr", "4i", -0.0062, 0, 0.1709], ["Zr", "4i", 0.1844, 0, 0.6136], ["Rh", "4i", 0.2893, 0, 0.1458], ["Ga", "4i", 0.365, 0, 0.9316], ["Ga", "4i", 0.4677, 0, 0.6118]], "relaxed_in": "r²SCAN", "starting_structure": "a calculated one from the Alexandria database"}, "values": {"plasma_frequency_eV": 3.08, "rms_fermi_velocity_1e5_m_per_s": 3.38, "resistivity_times_mean_free_path_1e-16_ohm_m2": 19.2, "lowest_plasma_frequency_eV": 2.06, "highest_plasma_frequency_eV": 3.59, "resistivity_times_mean_free_path_along_best_axis_1e-16_ohm_m2": 14.8, "resistivity_times_mean_free_path_along_worst_axis_1e-16_ohm_m2": 34.6}, "ground_state": {"method": "r²SCAN", "program": "dft", "energy_above_hull_meV_per_atom": 60, "magnetic_order": "none"}, "notes_on_the_results": {"notes": ["The plasma frequency is 3.59 eV along b, 3.36 at 5° from a and 2.06 at 5° from the normal to the ab plane, with a root mean square of 3.08. On their own k-mesh, these sums have 0.57 states per eV and atom at the Fermi level.", "The resistivity times λ is 14.8 × 10⁻¹⁶ Ω m² along b, 16.8 along a and 34.6 normal to the ab plane, with a harmonic mean of 19.2."]}, "run_times": {"this_property": ["r²SCAN single point with band energies, 8 runs (10 atoms, 288 k-points): from 7 s (bands at 134 k-points) to 49 s (bands at 320 k-points) on 16 vCPUs, summing to 3.6 min.", "BoltzTraP2, band interpolation and Boltzmann transport, 4 runs (10 atoms): from 3 s (9 bands, 134 irreducible k-points) to 35 s (10 bands, 2,466 irreducible k-points) on 4 vCPUs (AMD EPYC), summing to 48 s.", "Together these used 60 vCPU-minutes."]}}